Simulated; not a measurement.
{"formula": "Ti5Co6Ga", "space_group": "Immm", "property": "relaxed structure and formation energy", "method": {"name": "r²SCAN", "program": "dft", "known_error": "On magnetic metals in our tests, it missed measured formation enthalpies by 0.08 eV per atom and volumes by 2% on average. Its competing phases and elements may have used any of our builds. Put on one zero, their energies agreed within 0.13 meV per atom in nine of ten, but about one magnetic run in fifty ended in another state."}, "notes": ["A learned potential took the relaxation's first steps, and DFT finished it. No distortion of lower symmetry was looked for, except any that an order of spins or orbitals brings, so the crystal may be unstable against one.", "The hull is built from a list of measured and predicted phases of these elements, in the same method. Most of those were relaxed by a learned potential and then loosely by DFT, which in a few left the potential's cell as it was.", "In our tests the cohesive energies of 22 transition metals missed by 0.4 eV per atom on average, and a compound carries its elements' errors in proportion.", "The states at the Fermi level are averaged over about 0.1 eV.", "A label such as Ti1 counts that element's sites, in the structure's order.", "The formation energy is relative to ω-Ti (lower in r²SCAN than its usual form), ferromagnetic fcc Co (lower in r²SCAN than its usual form) and α-Ga.", "Our list of phases has no other structure of this formula, so none was compared.", "r²SCAN puts the magnetic metals Cr, Fe and Co too low in energy beside many of their compounds, so one that has been made can seem unstable, most of all where that element is among its competing phases. In our tests, the formation energies of CoSb, Co₂P, Zr₂Co, HfCo₂, FeGe, FeSi and Cr₃Si lay about 0.1 to 0.2 eV per atom above measured ones, but those of Pt's alloys with Cr or Fe (CrPt₃, FePt, FePt₃ and Fe₃Pt) lay about as far below.", "r²SCAN can give a metal moments that are too large, or that the real one lacks, and can choose the wrong order."], "structure": {"cell": {"a": 4.185, "b": 5.941, "c": 12.567}, "sites": [["Ti", "2a", 0, 0, 0], ["Ti", "4i", 0, 0, 0.3393], ["Ti", "4j", 0.5, 0, 0.1684], ["Co", "4h", 0, 0.2597, 0.5], ["Co", "8l", 0, 0.2458, 0.1695], ["Ga", "2d", 0.5, 0, 0.5]], "relaxed_in": "r²SCAN", "before_relaxation": {"source": "a calculated one from the Alexandria database", "space_group": "Immm", "cell": {"a": 4.186, "b": 5.927, "c": 12.582}, "sites": [["Ti", "2a", 0, 0, 0], ["Ti", "4i", 0, 0, 0.3394], ["Ti", "4j", 0.5, 0, 0.1686], ["Co", "4h", 0, 0.2598, 0.5], ["Co", "8l", 0, 0.2455, 0.1696], ["Ga", "2d", 0.5, 0, 0.5]]}}, "values": {"formation_energy_eV_per_atom": -0.432, "energy_above_hull_meV_per_atom": 13, "cohesive_energy_eV_per_atom": 4.98, "band_gap_eV": 0.0, "states_at_fermi_level_per_eV_per_atom": 0.41, "unenhanced_sommerfeld_coefficient_mJ_per_K2_per_mol_of_atoms": 0.97, "density_g_per_cm3": 7.04, "volume_Å3_per_atom": 13.02, "magnetic_order": "ferromagnetic", "kind_of_order_is_decided_in_this_method": true, "net_moment_μB_per_formula_unit": 4.9, "dimensions_of_bonding": 3, "is_polar": false, "nearest_neighbours_Å": {"Ti–Co": 2.53, "Co–Ga": 2.6}, "neighbours": {"Ti1": "8 Co (4 at 2.53 and 4 at 2.58 Å), 2 Ga at 2.97 Å and 4 Ti at 2.98 Å", "Ti2": "8 Co (2 at 2.54, 4 at 2.58 and 2 at 2.59 Å), 2 Ga at 2.91 Å and 4 Ti (2 at 2.97 and 2 at 3.00 Å)", "Ti3": "8 Co (2 at 2.53 and 6 at 2.55 Å) and 6 Ti (2 at 2.97, 2 at 2.98 and 2 at 3.00 Å)", "Co1": "6 Ti (2 at 2.53, 2 at 2.54 and 2 at 2.55 Å), 2 Ga at 2.60 Å and 5 Co (1 at 2.85 and 4 at 2.99 Å)", "Co2": "7 Ti at 2.53 to 2.59 Å, 1 Ga at 2.61 Å and 6 Co at 2.91 to 3.02 Å", "Ga": "8 Co (4 at 2.60 and 4 at 2.61 Å) and 6 Ti (4 at 2.91 and 2 at 2.97 Å)"}, "lowest_mixture_of_other_formulas": [{"formula": "Ti3Co4Ga", "space_group": "R-3m", "share_of_atoms": 0.667, "formation_energy_eV_per_atom": -0.463, "structure_is_from": "Alexandria"}, {"formula": "TiCo", "space_group": "Pm-3m", "share_of_atoms": 0.333, "formation_energy_eV_per_atom": -0.408, "structure_is_from": "the Materials Project"}], "energy_above_that_mixture_meV_per_atom": 13}, "notes_on_the_results": {"notes": ["The relaxed crystal is itself among the listed phases, one from Alexandria."]}, "run_times": {"relaxation_and_ground_state": ["The learned potential PET-OMat, first guess at the structure, which DFT may not use (12 atoms): 7 s on 4 vCPUs (Intel Xeon).", "r²SCAN single point, 2 runs (12 atoms, spin-polarised): 39 s (64 k-points) and 59 s (192 k-points, light settings) on 4 vCPUs (AMD EPYC).", "r²SCAN relaxation, 5 runs (spin-polarised): from 21 s (12 atoms, 243 k-points, 6 steps) to 47 s (24 atoms, 135 k-points, 5 steps) on 16 vCPUs (AMD EPYC), summing to 2.7 min.", "r²SCAN single point, 7 runs (12 atoms, light settings): from 12 s (192 k-points) to 68 s (192 k-points, spin-polarised) on 4 vCPUs (AMD EPYC), summing to 3.7 min.", "r²SCAN single point, 17 runs (spin-polarised): from 13 s (24 atoms, 96 k-points, light settings) to 63 s (24 atoms, 288 k-points) on 16 vCPUs (AMD EPYC), summing to 7.6 min.", "r²SCAN single point with band energies (12 atoms, 560 k-points, bands at 235 k-points, spin-polarised): 43 s on 16 vCPUs (AMD EPYC).", "Together these used 3.3 vCPU-hours."]}}